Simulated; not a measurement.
{"formula": "BaCo2Ga6Al3", "space_group": "P6/mmm", "property": "orbital make-up of the electronic states", "method": {"name": "r²SCAN, with Löwdin's projections of the states", "program": "our DFT code", "known_error": "In our tests on 61 crystals, our DFT code and VASP agreed within 0.05 eV on a centre and 1 point on a share nine times in ten, but another choice of orbitals often changes a share by 10 to 60% of itself, and typically moves a centre by 0.1 eV, or by 0.3 for an early metal's d and 0.7 for a metal's p."}, "notes": ["Our DFT code projects the states on free atoms' orbitals, made orthogonal by Löwdin's method, and our own script averages over energy, so counts and shares are approximate.", "A shell's centre is the mean energy of the middle 80% of its filled states, over all its element's atoms, and its marks are the means around their 10% and 90% points. Its count includes its share of the bonds, so a formally empty shell has one too.", "Energies are from the Fermi level, and states are counted down to −12 eV, or −17 for Ba 5p, Ga 4s, Ga 4p and Al 3p. A shell may have gaps between its marks, so its centre is a mean and needn't be a level. Weight in a distant band can pull a mark far out, and the centre too.", "Densities of states are of both spins, and are converged to about 5%, except beside narrow peaks and in dips. Those at the Fermi level are averaged over about 0.1 eV, so beside a steep edge they take in its tail.", "The rest of the states lies in shells that aren't named, such as most elements' outer s, or in no orbital, as between the atoms. Most metals' empty p shells aren't projected on, so their neighbours' counts and shares take in part of that weight.", "The empty d shell of Ba is projected on for the shares, and not for the counts.", "The d shell of Ba is wide enough to take in part of the neighbours' states, so its weight at the Fermi level can be too high.", "These states are calculated without spin–orbit coupling, which would split Ba 5p.", "The remaining notes are on the crystal's structure and ground state.", "r²SCAN puts the magnetic metals Cr, Fe and Co too low in energy beside many of their compounds, so one that has been made can seem unstable, most of all where that element is among its competing phases."], "values": {"filled_shells": {"Ba 5p": {"electrons_per_atom": 5.9, "centre_eV": -14.03, "lower_mark_eV": -14.3, "upper_mark_eV": -12.8}, "Co 3d": {"electrons_per_atom": 8.1, "centre_eV": -2.11, "lower_mark_eV": -3.6, "upper_mark_eV": -0.9}, "Ga 4s": {"electrons_per_atom": 1.1, "centre_eV": -6.42, "lower_mark_eV": -10.2, "upper_mark_eV": -2.6}, "Ga 4p": {"electrons_per_atom": 2.3, "centre_eV": -3.56, "lower_mark_eV": -8.7, "upper_mark_eV": -0.8}, "Al 3p": {"electrons_per_atom": 2.0, "centre_eV": -4.41, "lower_mark_eV": -9.3, "upper_mark_eV": -1.3}}, "states_at_the_fermi_level_per_eV_per_atom": 0.12, "mean_states_per_eV_per_atom_in_ranges_from_the_fermi_level": {"−1.5 to 0 eV": 0.5, "−0.3 to 0 eV": 0.15, "0 to 0.3 eV": 0.11, "0 to 1.5 eV": 0.3}, "shares_at_the_fermi_level_percent": {"Ga 4p": 41, "Co 3d": 25, "Ba 5d": 10, "Al 3p": 10, "Ga 4s": 3, "the rest": 10}, "states_at_the_fermi_level_per_eV_per_atom_of_its_element": {"Ba 5d": 0.15, "Co 3d": 0.19, "Ga 4s": 0.007, "Ga 4p": 0.1, "Al 3p": 0.05}}, "structure": {"cell": {"a": 7.816, "c": 3.923}, "sites": [["Ba", "1a", 0, 0, 0], ["Co", "2c", "1/3", "2/3", 0], ["Ga", "6m", 0.2133, 0.4266, 0.5], ["Al", "3f", 0.5, 0, 0]], "relaxed_in": "r²SCAN", "starting_structure": "a calculated one from the Open Quantum Materials Database"}, "ground_state": {"method": "r²SCAN", "program": "our DFT code", "energy_above_hull_meV_per_atom": 24, "magnetic_order": "none"}, "notes_on_the_results": {"notes": ["Within 1.5 eV of the Fermi level the density of states, per eV and atom and averaged over about 0.1 eV, is highest (0.86) at the lower end of that range. Within 1.5 eV of the Fermi level it is lowest (0.082) at +0.40 eV."]}, "run_times": {"this_property": ["Our DFT code, r²SCAN single point with density of states, 2 runs (12 atoms, 324 k-points, 1,700-point k-mesh for the density of states): 18 to 19 s each on 16 vCPUs (AMD EPYC).", "Of these, the runs added for the analysis of the shells (methods run: r²SCAN) used 4.8 vCPU-minutes.", "Of these, the runs added for the analysis of the Fermi level (methods run: r²SCAN) used 5.1 vCPU-minutes.", "A calculation may also rest on runs that weren't added for it."]}}